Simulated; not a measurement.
{"formula": "SrLa3NiCoO8", "space_group": "Pm", "property": "band gap and magnetic moments under pressure", "method": {"name": "r²SCAN+U (U = 2.4 eV on Ni and 2.3 eV on Co), from cells of slightly less and more volume with the shape and atoms relaxed, at 0 K", "program": "dft", "known_error": "In our tests of r²SCAN on nine mostly stiff crystals without moments, the gap's dE/d ln V was on average 1.0 eV from the measured one and its dE/dP 7 meV per GPa, though a soft crystal's error per GPa can be many times that, and those tests say nothing of a magnet's slopes."}, "notes": ["The remaining notes are on the crystal's structure and ground state.", "In our tests on oxides, the gap in r²SCAN with a U missed measured ones by 0.5 eV on average, and was about as often too wide as too narrow.", "r²SCAN+U can choose the wrong magnetic order, or give one to a crystal that really has none.", "With a U, an order of the d orbitals can distort a crystal far more than it really does."], "caution": "Some of these results are doubtful; see the notes after them.", "values": {"gap_slope_with_pressure_meV_per_GPa": -2.6, "gap_slope_with_log_volume_eV": 0.39, "least_direct_gap_slope_with_log_volume_eV": 0.39, "log_moment_slope_with_log_volume": 0.24, "hydrostatic_bulk_modulus_GPa": 152}, "structure": {"cell": {"a": 5.394, "b": 5.398, "c": 6.941, "beta": 112.86}, "sites": [["Sr", "1a", 0, 0, 0], ["La", "1a", 0.2801, 0, 0.5612], ["La", "1b", 0.5093, 0.5, 0.0075], ["La", "1b", 0.7798, 0.5, 0.5658], ["Ni", "1a", 0.6381, 0, 0.2787], ["Co", "1b", 0.1374, 0.5, 0.2766], ["O", "1a", 0.4677, 0, 0.9359], ["O", "1a", 0.8035, 0, 0.6129], ["O", "1b", 0.3229, 0.5, 0.6452], ["O", "1b", 0.9531, 0.5, 0.9286], ["O", "2c", 0.3893, 0.2593, 0.2878], ["O", "2c", 0.8997, 0.2577, 0.2916]], "relaxed_in": "r²SCAN+U (U = 2.4 eV on Ni and 2.3 eV on Co)", "starting_structure": "a calculated one from the Materials Project"}, "ground_state": {"method": "r²SCAN+U", "program": "dft", "energy_above_hull_meV_per_atom": 0, "band_gap_eV": 1.01, "magnetic_order": "antiferromagnetic"}, "notes_on_the_results": {"notes": ["With 2% less and more volume (steps of 0.02 in ln V), and the shape and atoms relaxed, in the same magnetic order, the pressure changes by +3.20 and −2.89 GPa, which is a bulk modulus of 152 GPa. Each 1% of volume changes a by 0.36%, b by 0.34% and c by 0.29%, and the angles too.", "The r²SCAN+U gap changes by −8 meV when squeezed and by +8 meV when stretched, so dE/d ln V is 0.39 eV and dE/dP is −2.6 meV per GPa.", "The gap stays direct, so the least direct gap has nearly the same slope.", "The integral of the spin density's size, which is 0.31 μB per atom, changes by −0.48% when squeezed and by +0.47% when stretched, so d ln m/d ln V is 0.24.", "Its elastic constants didn't settle whether the structure is mechanically stable, and these results are for it with its symmetry kept.", "A slope of under 1 eV in the volume is within the method's error, so even its sign is unsure.", "The remaining notes are on the crystal's structure and ground state.", "The crystal's relaxation began in space group Amm2 with 14 atoms in the primitive cell, and didn't keep that symmetry."]}, "run_times": {"this_property": ["r²SCAN+U relaxation in a fixed cell, 7 runs (28 atoms, 100 k-points, spin-polarised): from 80 s (3 steps) to 2.3 min (5 steps) on 16 vCPUs (AMD EPYC), summing to 14 min.", "r²SCAN+U single point with band energies, 3 runs (28 atoms, 100 k-points, bands at 39 k-points, spin-polarised): 58 to 85 s each on 16 vCPUs (AMD EPYC), summing to 3.4 min.", "Together these used 4.5 vCPU-hours."]}}